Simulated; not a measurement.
{"formula": "TlBa6Te2I3", "space_group": "C2/m", "property": "Bader charges", "method": {"name": "r²SCAN+rVV10, with Bader's analysis of the density", "program": "our DFT code", "known_error": "In our tests on over 100 crystals, our DFT code's and VASP's mean charges of an element differed by 0.01 e in the median, and by about 0.3 e at most, in perchlorates, where our DFT code's match a calculation with all the electrons."}, "notes": ["A Bader charge is not an oxidation state: in a salt it's usually smaller, and in an alloy it also counts how the atoms share the space.", "Our own script averages the atoms' charges, and gives any maximum of the density on a bond between two like atoms of a non-metal or metalloid to those atoms.", "Electrons between the atoms, as in an electride, count as an atom's unless the density has a maximum there.", "The values leave out spin–orbit coupling."], "structure": {"cell": {"a": 8.721, "b": 15.084, "c": 8.578, "beta": 109.67}, "sites": [["Tl", "2a", 0, 0, 0], ["Ba", "4i", 0.247, 0, 0.7693], ["Ba", "8j", 0.2367, 0.162, 0.2257], ["Te", "4g", 0, 0.3345, 0], ["I", "2d", 0, 0.5, 0.5], ["I", "4h", 0, 0.175, 0.5]], "relaxed_in": "r²SCAN+rVV10", "starting_structure": "a calculated one from the Alexandria database"}, "values": {"mean_charges_e": {"Tl": -2.15, "Ba": 1.29, "Te": -1.47, "I": -0.89}, "mean_basin_volumes_Å3": {"Tl": 61.9, "Ba": 31.7, "Te": 56.0, "I": 55.6}}, "ground_state": {"method": "r²SCAN+rVV10", "program": "our DFT code", "energy_above_hull_meV_per_atom": 16, "magnetic_order": "none"}, "notes_on_the_results": {"notes": ["The remaining notes are on the crystal's structure and ground state.", "Spin–orbit coupling takes the ground state's density of states at the Fermi level from 0.36 to 0.27 per eV per atom."]}, "run_times": {"this_property": ["Our DFT code, r²SCAN+rVV10 single point with Bader charges (12 atoms, 192 k-points): 41 s on 16 vCPUs (Intel Xeon)."]}}